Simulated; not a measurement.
{"material": "MgAuSn", "structure_type": "space group F-43m", "space_group": "F-43m (216)", "method": "Plane-wave PAW DFT, on a perfect, fully ordered crystal. r²SCAN, PBEsol and RPBE each relaxed it at 0 K within its space group, and searched its primitive cell for a lower electronic or magnetic state. Each keeps its own lattice. The main method is r²SCAN, whose lattice and moments any further method takes, with no such search. Spin–orbit coupling is left out unless it's named. The linearised Boltzmann equation was solved with harmonic phonons and their couplings from density-functional perturbation theory. It leaves out thermal expansion, anharmonicity, defects, and scattering by other electrons or by spins. A mean resistivity is that of the mean conductivity. A mean free path is the Fermi surface's ρλ over the resistivity, unless it's weighted by the current.", "lab_check": "This method missed its lab check. At room temperature the main method differed from the measured phonon-limited resistivities of 10 compounds by a factor of 1.6 on average (7 too low). Studies of one compound can differ by 70%. It differed from 16 less certain values, most of which include defects' resistance, by a factor of 1.9 on average (15 too low).", "conventional_cell_by_method": {"r²SCAN": {"a_A": 6.4395}, "PBEsol": {"a_A": 6.4204}, "RPBE": {"a_A": 6.5785}}, "primitive_cell_in_r²SCAN": {"vectors_A": [[0.0, 3.2197, 3.2197], [3.2197, 0.0, 3.2197], [3.2197, 3.2197, 0.0]], "fractional_sites": [["Mg", 0.0, 0.0, 0.0], ["Au", 0.25, 0.25, 0.25], ["Sn", 0.5, 0.5, 0.5]]}, "by_method": {"r²SCAN": {"resistivity_uohm_cm": {"295 K": 7.35, "373 K": 9.41, "673 K": 17.2}, "at_295_K": {"mean_free_path_nm": 16.3, "current_weighted_mean_free_path_nm": 17.1}, "on_the_0_K_Fermi_surface": {"electron_phonon_coupling": 0.315, "transport_coupling": 0.296, "log_mean_phonon_meV": 12.1, "squared_plasma_energy_eV2": 46.1}}, "PBEsol": {"resistivity_uohm_cm": {"295 K": 7.22, "373 K": 9.25, "673 K": 17.0}, "at_295_K": {"mean_free_path_nm": 16.7, "current_weighted_mean_free_path_nm": 17.4}, "on_the_0_K_Fermi_surface": {"electron_phonon_coupling": 0.298, "transport_coupling": 0.278, "log_mean_phonon_meV": 11.7, "squared_plasma_energy_eV2": 44.0}}, "RPBE": {"resistivity_uohm_cm": {"295 K": 9.3, "373 K": 11.9, "673 K": 21.7}, "at_295_K": {"mean_free_path_nm": 13.9, "current_weighted_mean_free_path_nm": 14.6}, "on_the_0_K_Fermi_surface": {"electron_phonon_coupling": 0.34, "transport_coupling": 0.315, "log_mean_phonon_meV": 10.7, "squared_plasma_energy_eV2": 38.8}}, "r²SCAN with spin–orbit coupling": {"resistivity_uohm_cm": {"295 K": 8.48, "373 K": 10.9, "673 K": 19.8}, "at_295_K": {"mean_free_path_nm": 14.9, "current_weighted_mean_free_path_nm": 15.6}, "on_the_0_K_Fermi_surface": {"electron_phonon_coupling": 0.321, "transport_coupling": 0.302, "log_mean_phonon_meV": 12.3, "squared_plasma_energy_eV2": 40.7}}}, "mean_resistivity_at_295_K": {"range_across_methods_as_percent_of_their_mean": 26.0, "over_copper's_in_the_same_functional": {"r²SCAN": 4.43, "PBEsol": 4.46, "RPBE": 4.99, "r²SCAN with spin–orbit coupling": 5.12}}, "convergence_in_r²SCAN_at_295_K": {"meshes": {"electrons": [16, 16, 16], "phonons": [4, 4, 4], "scattering": [16, 16, 16]}, "compared_with": {"electrons": [24, 24, 24], "phonons": [6, 6, 6], "scattering": [24, 24, 24]}, "largest_change_of_the_resistivity_along_an_axis_percent": -0.1}, "run_times": ["r²SCAN relaxation of the crystal, with a search for lower electronic states, in the DFT code (3 atoms): 20 s on 32 vCPUs (AMD EPYC).", "PBEsol relaxation of the crystal, with a search for lower electronic states, in the DFT code (3 atoms): 35 s on 32 vCPUs (Intel Xeon).", "RPBE relaxation of the crystal, with a search for lower electronic states, in the DFT code (3 atoms): 27 s on 32 vCPUs (AMD EPYC 9755).", "r²SCAN phonons and phonon-limited resistivity, in the DFT code, 3 runs (3 atoms): 564 to 790 s each on 32 vCPUs (AMD EPYC, Intel Xeon).", "PBEsol phonons and phonon-limited resistivity, in the DFT code, 2 runs (3 atoms): 141 to 215 s each on 32 vCPUs (AMD EPYC, AMD EPYC 9755).", "RPBE phonons and phonon-limited resistivity, in the DFT code, 2 runs (3 atoms): 135 to 376 s each on 32 vCPUs (AMD EPYC, Intel Xeon).", "r²SCAN with spin–orbit coupling phonons and phonon-limited resistivity, in the DFT code, 2 runs (3 atoms): 932 to 1,400 s each on 32 vCPUs (AMD EPYC, Intel Xeon)."]}